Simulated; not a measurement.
{"formula": "BaLaMgRuO6", "space_group": "I-4", "property": "surface energy and band edges", "of": {"face": "(1 0 1)", "terminations": ["Mg, with O at 1.06 Å beneath it as cut", "O, with BaO at 0.25 Å, O at 0.53 Å and Ru at 1.38 Å beneath it as cut"]}, "method": {"name": "r²SCAN on a slab", "program": "dft"}, "notes": ["Those differ slightly, which adds to the error of any difference between the runs, and can by itself fail a check.", "The slab's two sides differ, so its energy and stress are their means, and any pair of numbers is in the order of the terminations.", "The slab is bare and stoichiometric. A learned potential (PET-OMat) chose its cut.", "The remaining notes are on the crystal's structure and ground state.", "r²SCAN can choose the wrong magnetic order, or give one to a crystal that really has none."], "caution": "Some of these results are doubtful; see the notes after them.", "structure": {"cell": {"a": 5.605, "c": 8.063}, "sites": [["Ba", "2a", 0, 0, 0], ["La", "2b", 0, 0, 0.5], ["Mg", "2c", 0, 0.5, 0.25], ["Ru", "2d", 0, 0.5, 0.75], ["O", "4f", 0, 0.5, 0.5074], ["O", "8g", 0.2007, 0.215, 0.7346]], "relaxed_in": "r²SCAN", "starting_structure": "a calculated one from the Materials Project", "slab": {"atoms": 100, "thickness_A": 23.0, "surface_cell": {"a": 5.65, "b": 9.74, "gamma": 90.6}}}, "values": {"mean_surface_energy_J_per_m2": null, "ionisation_energy_eV": null, "electron_affinity_eV": null}, "ground_state": {"method": "r²SCAN", "program": "dft", "energy_above_hull_meV_per_atom": 14, "magnetic_order": "antiferromagnetic"}, "notes_on_the_results": {"notes": ["As cut, the slab has an electric field inside, from a polar cut or from charge that passes between its sides, and it wasn't relaxed. Another termination of this face needn't have one. Such a field tilts a slab's levels, and makes its energy depend on its thickness. So its figures are unreliable, and none is given as a value.", "The cut breaks 10.9 Ba–O (2.70 to 2.99 Å), 10.9 La–O (2.51 to 3.15 Å) and 10.9 Mg–O (2.07 to 2.08 Å) bonds per nm², for the two new faces together.", "The remaining notes are on the crystal's structure and ground state.", "Without a U, the gap in r²SCAN of a compound with moments on an open d shell can be several times too narrow.", "The ground state leaves out spin–orbit coupling, which is strong on Ru, and can change or remove the moments, and with them the order and any gap."], "on_the_method": {"known_error": "None applies, since it gives no value."}}, "run_times": {"this_property": ["The learned potential PET-OMat, first guess at the structure, which DFT may not use (20 atoms): 10 s on 4 vCPUs (Intel Xeon).", "The learned potential PET-OMat, screening and relaxations of candidate slabs, 5 runs: from 1.8 min (at most 96 atoms, 1 face) to 7.4 min (at most 200 atoms, 6 faces) on 16 vCPUs, summing to 17 min.", "r²SCAN relaxation in a fixed cell (80 atoms, 4 k-points, spin-polarised, cell with vacuum, 6 steps): 6 s on one H100 GPU.", "r²SCAN relaxation in a fixed cell (80 atoms, 4 k-points, spin-polarised, cell with vacuum, 6 steps): 1.8 min on 16 vCPUs (Intel Xeon).", "r²SCAN single point (80 atoms, 6 k-points, spin-polarised, cell with vacuum): 6 s on one H100 GPU.", "r²SCAN single point, 2 runs (20 atoms, spin-polarised): 87 s (144 k-points) and 97 s (54 k-points) on 4 vCPUs.", "r²SCAN single point, 3 runs (spin-polarised): from 86 s (20 atoms, 900 k-points) to 2.6 min (20 atoms, 833 k-points) on 16 vCPUs, summing to 5.7 min.", "r²SCAN relaxation in a fixed cell, 5 runs (spin-polarised, cell with vacuum): from 2.3 min (120 atoms, 4 k-points, 5 steps) to 15 min (100 atoms, 28 k-points, 7 steps) on 16 vCPUs, summing to 29 min.", "r²SCAN single point, 16 runs (spin-polarised): from 11 s (20 atoms, 54 k-points) to 19 min (100 atoms, 60 k-points, cell with vacuum) on 16 vCPUs, summing to 78 min.", "r²SCAN single point (100 atoms, 60 k-points, spin-polarised, cell with vacuum): 13 min on 32 vCPUs (Intel Xeon).", "r²SCAN single point with band energies, 2 runs (120 atoms, bands at 14 k-points, spin-polarised, cell with vacuum): 4.3 min (6 k-points) and 6.5 min (12 k-points) on 16 vCPUs (AMD EPYC).", "r²SCAN single point with band energies (20 atoms, 30 k-points, bands at 1 k-point, spin-polarised): 22 s on 4 vCPUs (AMD EPYC).", "HSE06 single point with band energies (20 atoms, 30 k-points, bands at 5 k-points, spin-polarised): 51 s on 16 vCPUs (AMD EPYC).", "HSE06 single point, 3 runs (spin-polarised, cell with vacuum): from 5.8 min (80 atoms, 4 k-points) to 13 min (60 atoms, 12 k-points) on 16 vCPUs (AMD EPYC), summing to 25 min.", "r²SCAN single point, 3 runs (spin-polarised, cell with vacuum): from 7.1 min (60 atoms, 16 k-points) to 2.3 h (60 atoms, 100 k-points) on 16 vCPUs (AMD EPYC), summing to 2.8 h.", "r²SCAN single point (100 atoms, 49 k-points, spin-polarised, cell with vacuum): 87 min on 32 vCPUs (Intel Xeon).", "Together these used 143 vCPU-hours and 12 s of an H100.", "These runs were for 7 cuts of its faces together."]}}